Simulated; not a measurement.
{"formula": "Rb3Nb2AsSe11", "space_group": "Cc", "property": "relaxed structure and ground state", "method": {"name": "PBE", "program": "VASP 6.6.1", "in_general": "The crystal is relaxed with density functional theory in VASP, a plane-wave PAW code, using PBE, a GGA functional, with spin. DFT starts from a learned potential's guess (PET-MAD or PET-OMat) where that lies near the starting structure, and from the starting structure too where the guess goes far. A few collinear magnetic orders are tried wherever a moment survives, and the relaxation keeps the starting symmetry unless such an order lowers it. All this is at 0 K, for perfectly ordered crystals, without zero-point energy, spin–orbit coupling, a Hubbard U or long-range dispersion forces. VASP gives the energies, forces and stresses, and our own optimiser moves the atoms and the cell, with the stress corrected for the finite cutoff."}, "values": {"volume_Å3_per_atom": 31.91, "density_g_per_cm3": 4.24, "formation_energy_eV_per_atom": -0.75, "band_gap_eV": 1.17, "least_direct_gap_eV": 1.25, "magnetic_order": "none"}, "structure": {"cell": {"a": 15.392, "b": 13.943, "c": 10.207, "beta": 97.82}, "sites": [["Rb", "4a", 0, 0.0701, 0], ["Rb", "4a", 0.1141, 0.4175, 0.7604], ["Rb", "4a", 0.2498, 0.0733, 0.6613], ["Nb", "4a", 0.1995, 0.2294, 0.2714], ["Nb", "4a", 0.3836, 0.3007, 0.0873], ["As", "4a", 0.4652, 0.1669, 0.8222], ["Se", "4a", 0.0315, 0.1648, 0.6698], ["Se", "4a", 0.092, 0.3053, 0.0821], ["Se", "4a", 0.1156, 0.3399, 0.4269], ["Se", "4a", 0.1342, 0.0836, 0.3288], ["Se", "4a", 0.2104, 0.209, 0.0169], ["Se", "4a", 0.2978, 0.459, 0.027], ["Se", "4a", 0.3021, 0.4019, 0.2482], ["Se", "4a", 0.3223, 0.2572, 0.4736], ["Se", "4a", 0.3669, 0.1724, 0.2885], ["Se", "4a", 0.4002, 0.3228, 0.8342], ["Se", "4a", 0.3931, 0.1141, 0.0134]], "relaxed_in": "PBE", "starting_structure": "a measured one from the Crystallography Open Database", "before_relaxation": {"space_group": "Cc", "cell": {"a": 15.111, "b": 13.242, "c": 10.041, "beta": 99.77}, "sites": [["Rb", "4a", 0, 0.0679, 0], ["Rb", "4a", 0.1149, 0.4234, 0.7541], ["Rb", "4a", 0.2502, 0.0785, 0.6734], ["Nb", "4a", 0.2013, 0.2259, 0.2726], ["Nb", "4a", 0.3851, 0.2929, 0.0881], ["As", "4a", 0.4683, 0.157, 0.822], ["Se", "4a", 0.0344, 0.1689, 0.6731], ["Se", "4a", 0.0906, 0.3072, 0.0764], ["Se", "4a", 0.1208, 0.3407, 0.4305], ["Se", "4a", 0.131, 0.0796, 0.3308], ["Se", "4a", 0.2054, 0.2043, 0.0143], ["Se", "4a", 0.2986, 0.4602, 0.025], ["Se", "4a", 0.3064, 0.4039, 0.2467], ["Se", "4a", 0.3319, 0.2492, 0.4788], ["Se", "4a", 0.3697, 0.1599, 0.2932], ["Se", "4a", 0.3976, 0.3171, 0.8299], ["Se", "4a", 0.4001, 0.0993, 0.0108]]}}, "measured": ["Measured at an unlisted temperature: a = 15.111 Å, b = 13.242 Å, c = 10.041 Å and β = 99.77° (Do and Kanatzidis, Journal of Alloys and Compounds 381, 41, 2004; COD 1536471). The relaxed volume is 9.6% larger. In the measured cell, the relaxed fractional coordinates put every atom within 0.22 Å of its measured place. One Rb atom's nearest As in the measured crystal lies at 3.93 Å, and in the relaxed one those two lie 4.26 Å apart. Either the calculation or the measurement may be at fault, since published coordinates are often much less sure than the cell."], "notes_on_the_results": {"notes": ["Relaxed Rb₃Nb₂AsSe₁₁: space group Cc, 34 atoms in the primitive cell, 31.91 Å³ per atom, 4.24 g/cm³", "Neighbours: Rb1 has 11 Se at 3.52 to 4.20 Å [1 more Se at 4.53 Å]. Rb2 has 11 Se at 3.57 to 4.30 Å and 1 As at 4.26 Å [1 more Se at 4.56 Å]. Rb3 has 9 Se at 3.42 to 4.22 Å and 1 As at 3.73 Å [1 more Se at 4.41 Å]. Nb1 and Nb2 have 7 Se at 2.37 to 2.96 Å [distorted NbSe₇ pentagonal bipyramid]. As has 3 Se (1 at 2.40, 1 at 2.42 and 1 at 2.49 Å) and 2 Rb at 3.73 and 4.26 Å. Se1 and Se4 have 1 Nb at 2.37 to 2.38 Å and 4 Rb at 3.42 to 3.82 Å. Se2 and Se6 have 1 Se at 2.39 to 2.43 Å, 1 Nb at 2.59 to 2.60 Å (Se–Se–Nb 63°) and 3 Rb (2 at 3.52 to 3.69 and 1 at 4.27 to 4.30 Å). Se3 has 1 As at 2.42 Å, 1 Nb at 2.67 Å (As–Se–Nb 103°) and 2 Rb at 3.57 and 3.78 Å. Se5 has 1 Se at 2.43 Å, 2 Nb at 2.64 and 2.96 Å and 4 Rb at 3.76 to 4.22 Å. Se7 and Se9 have 1 Se at 2.39 to 2.41 Å, 2 Nb at 2.61 to 2.91 Å and 2 Rb at 3.73 to 4.05 Å. Se8 has 1 Se at 2.41 Å, 1 Nb at 2.63 Å (Se–Se–Nb 64°) and 2 Rb at 3.47 and 3.63 Å. Se10 has 1 As at 2.40 Å, 1 Nb at 2.65 Å (As–Se–Nb 92°) and 2 Rb at 4.05 and 4.20 Å. Se11 has 1 As at 2.49 Å, 1 Nb at 2.72 Å (As–Se–Nb 89°) and 3 Rb (1 at 3.86, 1 at 3.97 and 1 at 3.99 Å). The shortest Nb–Nb distance is 3.74 Å.", "Formation energy: −0.750 eV per atom, from bcc Rb (space group Im-3m), bcc Nb (space group Im-3m), grey As (space group R-3m) and trigonal Se (space group P3_121).", "Magnetism: no moments survive from a start with parallel spins.", "Band gap (PBE): 1.17 eV, indirect, from Γ to a point near k = (0.91, 0.01, −0.54). The least direct gap is 1.25 eV, at a point near k = (0.78, 0, −0.53). Here k is in the reciprocal axes of the conventional cell."]}, "run_times": {"this_calculation": ["The learned potential PET-MAD, first guess at the structure, which DFT may not use (34 atoms): 11 s on 4 vCPUs (AMD EPYC).", "VASP, PBE single point, 2 runs (34 atoms): 2.5 min (9 k-points, spin-polarised, light settings) and 7.2 min (24 k-points) on 32 vCPUs.", "The learned potential PET-OMat, finite-difference Hessian to precondition DFT's relaxation (34 atoms): 16 s on 4 vCPUs (Intel Xeon).", "VASP, PBE relaxation (34 atoms, 9 k-points, 5 steps): 12 min on 32 vCPUs (AMD EPYC).", "VASP, PBE single point with band energies (34 atoms, 12 k-points, bands at 125 k-points): 43 min on 32 vCPUs (AMD EPYC).", "Together these used 35 vCPU-hours."]}}